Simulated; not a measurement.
{"formula": "ZrNi", "space_group": "Cmcm", "property": "relaxed structure and ground state", "method": {"name": "PBE", "program": "dft", "in_general": "The crystal is relaxed with density functional theory in a plane-wave PAW code, using PBE, a GGA functional, with spin. DFT starts from a learned potential's guess (PET-MAD or PET-OMat) where that lies near the starting structure, and from the starting structure too where the guess goes far. A few collinear magnetic orders are tried wherever a moment survives, and the relaxation keeps the starting symmetry unless such an order lowers it. All this is at 0 K, for perfectly ordered crystals, without zero-point energy, spin–orbit coupling, a Hubbard U or long-range dispersion forces."}, "values": {"volume_Å3_per_atom": 16.8, "density_g_per_cm3": 7.41, "formation_energy_eV_per_atom": -0.476, "band_gap_eV": 0.0, "magnetic_order": "none"}, "structure": {"cell": {"a": 3.301, "b": 9.997, "c": 4.072}, "sites": [["Zr", "4c", 0, 0.139, 0.25], ["Ni", "4c", 0, 0.4169, 0.25]], "relaxed_in": "PBE", "starting_structure": "a measured one from the Crystallography Open Database", "before_relaxation": {"space_group": "Cmcm", "cell": {"a": 3.268, "b": 9.937, "c": 4.101}, "sites": [["Zr", "4c", 0, 0.1391, 0.25], ["Ni", "4c", 0, 0.4183, 0.25]]}}, "measured": ["Measured at an unlisted temperature: a = 3.268 Å, b = 9.937 Å and c = 4.101 Å (Kirkpatrick et al., Acta Crystallographica 15, 252, 1962; COD 2310219). The relaxed volume is 0.9% larger. In the measured cell, the relaxed fractional coordinates put every atom within 0.02 Å of its measured place."], "notes_on_the_results": {"notes": ["Relaxed ZrNi: space group Cmcm, 4 atoms in the primitive cell, 16.80 Å³ per atom, 7.41 g/cm³", "Neighbours: Zr has 7 Ni (4 at 2.68, 2 at 2.77 and 1 at 2.78 Å) and 8 Zr (2 at 3.30 and 6 at 3.44 Å). Ni has 2 Ni at 2.63 Å and 7 Zr (4 at 2.68, 2 at 2.77 and 1 at 2.78 Å).", "Formation energy: −0.476 eV per atom, from hcp Zr (space group P6_3/mmc) and ferromagnetic fcc Ni (space group Fm-3m).", "Magnetism: no moments. No lower state came from starting with parallel or opposed spins.", "Band gap (PBE): none, so it is a metal. The density of states at the Fermi level, averaged over about 0.1 eV, is 0.63 per eV per atom."]}, "run_times": {"this_calculation": ["PBE single point, 10 runs: from 2 s (4 atoms, 480 k-points, light settings) to 63 s (8 atoms, 240 k-points, spin-polarised, light settings) on 4 vCPUs, summing to 3.0 min.", "PBE single point (8 atoms, 270 k-points, spin-polarised, light settings): 8 s on 16 vCPUs (AMD EPYC).", "PBE relaxation (4 atoms, 576 k-points, 6 steps): 41 s on 4 vCPUs (Intel Xeon).", "PBE relaxation (4 atoms, 3,072 k-points, 7 steps): 24 s on 16 vCPUs (AMD EPYC).", "PBE single point with band energies (4 atoms, 648 k-points, bands at 490 k-points): 7 s on 4 vCPUs (AMD EPYC).", "Together these used 24 vCPU-minutes."]}}